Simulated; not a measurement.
{"formula": "La2PdZn2", "space_group": "C2/m", "property": "plasma frequency and Fermi velocity", "method": {"name": "r²SCAN", "program": "The DFT code and BoltzTraP2 26.3.1", "known_error": "In our tests on 28 metals, its plasma frequencies missed the measured ones by 13% in the median and were mostly too high, most of all in the magnets Fe and FeSn, at 1.7 and 2.6 times the measured."}, "notes": ["BoltzTraP2 interpolated the bands from 1876 irreducible k-points. The sums over the Fermi surface are at 300 K, without spin–orbit coupling. The plasma frequency is Drude's, unscreened. All electrons are taken to have one mean free path λ, which isn't calculated. Correlations that make electrons heavier are left out."], "values": {"plasma_frequency_eV": 2.57, "rms_fermi_velocity_1e5_m_per_s": 2.96, "resistivity_times_mean_free_path_1e-16_ohm_m2": 24.3, "lowest_plasma_frequency_eV": 2.41, "highest_plasma_frequency_eV": 2.77, "resistivity_times_mean_free_path_along_best_axis_1e-16_ohm_m2": 21.5, "resistivity_times_mean_free_path_along_worst_axis_1e-16_ohm_m2": 27.5}, "structure": {"cell": {"a": 10.229, "b": 4.658, "c": 11.012, "beta": 114.91}, "sites": [["La", "4i", 0.0131, 0, 0.3372], ["La", "4i", 0.204, 0, 0.1164], ["Pd", "4i", 0.2717, 0, 0.6554], ["Zn", "4i", 0.3527, 0, 0.444], ["Zn", "4i", 0.4997, 0, 0.1132]], "relaxed_in": "r²SCAN", "starting_structure": "a calculated one from the Alexandria database"}, "ground_state": {"method": "r²SCAN", "program": "dft", "energy_above_hull_meV_per_atom": 34, "magnetic_order": "none"}, "notes_on_the_results": {"notes": ["The plasma frequency is 2.77 eV at 15° from c, 2.51 along b and 2.41 at 15° from the normal to the bc plane, with a root mean square of 2.57. On their own k-mesh, these sums have 0.68 states per eV and atom at the Fermi level.", "The resistivity times λ is 21.5 × 10⁻¹⁶ Ω m² at 19° from c, 24.5 along b and 27.5 at 19° from the normal to the bc plane, with a harmonic mean of 24.3."]}, "run_times": {"this_property": ["r²SCAN single point with band energies, 8 runs (10 atoms, 240 k-points): from 15 s (bands at 94 k-points) to 42 s (bands at 938 k-points) on 16 vCPUs (AMD EPYC), summing to 4.2 min.", "BoltzTraP2, band interpolation and Boltzmann transport, 4 runs (10 atoms, 7 bands): from 3 s (94 irreducible k-points) to 18 s (1,876 irreducible k-points) on 4 vCPUs, summing to 28 s.", "Together these used 69 vCPU-minutes."]}}